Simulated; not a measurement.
{"formula": "Th(C2O4)2·2H2O", "space_group": "C2/c", "property": "orbital make-up of the electronic states", "method": {"name": "r²SCAN+rVV10, with Löwdin's projections of the states", "program": "our DFT code", "known_error": "In our tests on 61 crystals, our DFT code and VASP agreed within 0.05 eV on a centre and 1 point on a share nine times in ten, but another choice of orbitals often changes a share by 10 to 60% of itself, and typically moves a centre by 0.1 eV, or by 0.3 for an early metal's d and 0.7 for a metal's p."}, "notes": ["Our DFT code projects the states on free atoms' orbitals, made orthogonal by Löwdin's method, and our own script averages over energy, so counts and shares are approximate.", "A shell's centre is the mean energy of the middle 80% of its filled states, over all its element's atoms, and its marks are the means around their 10% and 90% points. Its count includes its share of the bonds, so a formally empty shell has one too.", "Energies are from the valence-band top, and states are counted down to −12 eV. A shell may have gaps between its marks, so its centre is a mean and needn't be a level. Weight in a distant band can pull a mark far out, and the centre too.", "The shares of the highest filled and the lowest empty state are means over any states that are degenerate with them. Those within 0.3 eV can differ, since a flatter band nearby can outweigh that state.", "In reality the 5f states of Th are much changed by spin–orbit coupling and by correlation, which are left out, so their figures are only a rough guide.", "The rest of the states lies in shells that aren't named, such as most elements' outer s, or in no orbital, as between the atoms. Most metals' empty p shells aren't projected on, so their neighbours' counts and shares take in part of that weight.", "The d shell of Th is wide enough to take in part of the neighbours' states, so its weight in the filled states can be too high.", "The f shell of Th is empty in the free atom, so its count is mixed in from other states, and its weight in the filled states depends much on the projection.", "r²SCAN puts the empty f levels of Th too low, so their share of the lowest empty states can be too high.", "These states are calculated without spin–orbit coupling, which would split Th 5f and Th 6d.", "The remaining notes are on the crystal's structure and ground state.", "The gap in r²SCAN+rVV10 is typically 20 to 30% too narrow, by our tests."], "caution": "Some of these results are doubtful; see the notes after them.", "values": {"filled_shells": {"Th 6d": {"electrons_per_atom": 1.4, "centre_eV": -4.44, "lower_mark_eV": -7.6, "upper_mark_eV": -1.3}, "Th 5f": {"electrons_per_atom": 0.5, "centre_eV": -2.77, "lower_mark_eV": -6.7, "upper_mark_eV": -0.5}, "H 1s": {"electrons_per_atom": 0.4, "centre_eV": -6.82, "lower_mark_eV": -7.8, "upper_mark_eV": -3.7}, "C 2p": {"electrons_per_atom": 1.9, "centre_eV": -6.34, "lower_mark_eV": -10.6, "upper_mark_eV": -2.7}, "O 2p": {"electrons_per_atom": 4.7, "centre_eV": -3.3, "lower_mark_eV": -7.1, "upper_mark_eV": -0.7}}, "shares_within_0.3_eV_of_the_valence_band_top_percent": {"O 2p": 81, "C 2p": 9, "Th 5f": 1, "Th 6d": 1, "H 1s": 1, "the rest": 8}, "shares_within_0.3_eV_of_the_conduction_band_bottom_percent": {"C 2p": 45, "O 2p": 42, "Th 5f": 7, "Th 6d": 3, "the rest": 3}, "shares_of_the_highest_filled_state_percent": {"O 2p": 81, "C 2p": 9, "Th 5f": 2, "the rest": 8}, "shares_of_the_lowest_empty_state_percent": {"C 2p": 46, "O 2p": 43, "Th 5f": 6, "Th 6d": 2, "the rest": 3}}, "structure": {"cell": {"a": 9.95, "b": 8.611, "c": 9.644, "beta": 90.98}, "sites": [["Th", "4e", 0, 0.2455, 0.25], ["H", "8f", 0.196, 0.2522, 0.6452], ["H", "8f", 0.2083, 0.1284, 0.768], ["C", "8f", 0.0509, 0.4536, 0.5436], ["C", "8f", 0.0685, 0.0317, 0.9769], ["O", "8f", 0.0839, 0.3223, 0.4988], ["O", "8f", 0.0933, 0.484, 0.1526], ["O", "8f", 0.1074, 0.0145, 0.3598], ["O", "8f", 0.1289, 0.1217, 0.0571], ["O", "8f", 0.2476, 0.2848, 0.278]], "relaxed_in": "r²SCAN+rVV10", "starting_structure": "a measured one from the Crystallography Open Database"}, "ground_state": {"method": "r²SCAN+rVV10", "program": "our DFT code", "energy_above_hull_meV_per_atom": 68, "magnetic_order": "none"}, "notes_on_the_results": {"notes": ["What a shell has below the lowest energy that is counted, as in the 2s bands of N, O and F, is left out, so its count can be short. That limit may run through a band here, so the marks and centres of C 2p may depend on it."]}, "run_times": {"this_property": ["Our DFT code, r²SCAN+rVV10 single point with density of states (38 atoms, 48 k-points, 486-point k-mesh for the density of states): 72 s on 16 vCPUs (AMD EPYC)."]}}